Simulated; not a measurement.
{"formula": "LaPt4Ge12", "space_group": "Im-3", "property": "surface energy and work function", "of": {"face": "(2 1 1)", "terminations": ["Ge, with Ge at 0.30 Å and LaPt2 at 0.49 Å beneath it as cut", "Ge, with Ge at 0.49 Å and Ge at 0.83 Å beneath it as cut"]}, "method": {"name": "r²SCAN on a slab", "program": "dft", "known_error": "In our r²SCAN tests, work functions were 0.2 eV too low on average and up to 0.7 (37 faces of 16 crystals), and five elements' mean surface energies within 21% of measurement; compounds' are untested."}, "notes": ["The surface stress is rough: in our test on one face of a metal, it went from 0.8 to 1.9 N/m with the mesh and the thickness.", "The slab's two sides differ, so its energy and stress are their means, and any pair of numbers is in the order of the terminations.", "The slab is bare and stoichiometric. A learned potential (PET-OMat) chose its cut and starting positions, from which r²SCAN relaxed it, with its middle held. A reconstruction may have been missed, and no other thickness was tried.", "The values leave out spin–orbit coupling."], "values": {"mean_surface_energy_J_per_m2": 1.2, "work_function_eV": [4.19, 4.68], "mean_tensile_surface_stress_averaged_over_directions_N_per_m": 0.4, "outer_atoms_move_out_from_slab_middle_A": [{"Ge": -0.14}, {"Ge": -0.53}]}, "structure": {"cell": {"a": 8.659}, "sites": [["La", "2a", 0, 0, 0], ["Pt", "8c", 0.25, 0.25, 0.25], ["Ge", "24g", 0, 0.1508, 0.3554]], "relaxed_in": "r²SCAN", "starting_structure": "a calculated one from the Materials Project", "slab": {"atoms": 51, "thickness_A": 10.6, "surface_cell": {"a": 7.5, "b": 12.25, "gamma": 90.0}}}, "ground_state": {"method": "r²SCAN", "program": "dft", "energy_above_hull_meV_per_atom": 10, "magnetic_order": "none"}, "notes_on_the_results": {"notes": ["The cut breaks 8.7 Pt–Ge (2.50 Å), 6.5 La–Ge (3.34 Å) and 4.4 Ge–Ge (2.50 to 2.61 Å) bonds per nm², for the two new faces together.", "Another cut of this face gives 1.22 J/m², as the mean of its two sides."]}, "run_times": {"this_property": ["The learned potential PET-OMat, first guess at the structure, which DFT may not use (17 atoms): 8 s on 4 vCPUs (AMD EPYC).", "The learned potential PET-OMat, screening and relaxations of candidate slabs, 3 runs (at most 112 atoms): from 2.0 min (1 face) to 6.5 min (7 faces) on 16 vCPUs, summing to 13 min.", "r²SCAN relaxation in a fixed cell, 6 runs (cell with vacuum): from 40 s (34 atoms, 25 k-points, 5 steps) to 6.1 min (68 atoms, 15 k-points, 10 steps) on 16 vCPUs (AMD EPYC), summing to 18 min.", "r²SCAN single point, 10 runs: from 54 s (34 atoms, 64 k-points, cell with vacuum) to 3.1 min (68 atoms, 32 k-points, cell with vacuum) on 16 vCPUs (AMD EPYC), summing to 18 min.", "Together these used 13 vCPU-hours.", "These runs were for 6 cuts of its faces together."]}}